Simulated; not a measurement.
{"step": "NH3* + F* → NH2* + HF*", "face": "Pt(111)", "about": "Part of a network of reactions for the thermal atomic layer deposition of Pt on itself. The slab was cut from the crystal at rev-vdW-DF2's lattice (a = 3.954 Å), and is 6.8 Å thick, with its lowest 50% of atoms held. In rev-vdW-DF2's tests of this slab with Cl, CO and an adatom, a finer k-mesh than the energies' moved an energy of adsorption by up to 0.02 eV (1.5%), a wider cell (where the site was the same) by 0.03 eV (1.7%), and more held layers by 0.04 eV (2.7%), where the percentages are of those energies' mean size.", "method": "Plane-wave PAW DFT in our DFT code. rev-vdW-DF2 made the structures and vibrations, from starts that learned potentials proposed, and r²SCAN+rVV10, optB88-vdW and RPBE are single points on those structures. optB88-vdW is close kin to rev-vdW-DF2, so their agreement shows little, and RPBE has no dispersion, so it binds large fragments too weakly. A star marks what is adsorbed. Each fragment is alone in its cell on a clean face, where a film that grows is crowded and rough. Energies are electronic, with no zero-point energy unless they say so. The slab is Pt76, with its lowest 38 atoms held, in a cell of 1.29 nm² by 22.5 Å, with a dipole correction. Its k-mesh is 2×2 shifted for structures and 3×3 shifted for energies, which are extrapolated from a Gaussian smearing of 0.2 eV. Each energy had a search for lower electronic states. rev-vdW-DF2's also tested for a magnet, and the other methods have spin only where it found one. Wavenumbers are with the slab held still, so by the reduced mass the stretch of a bond to one of its atoms is too low, by up to about half where that atom is much the lighter. Reactants and products are each at their lowest found, and apart, from runs that aren't among those timed here. Atoms count as bonded within 1.22 times the sum of their covalent radii plus 0.1 Å, and hollows of different stacking aren't told apart.", "search": "The learned potential PET-MAD began 18 scans and 40 guesses with the bonds half made, and refined the lowest, which it also tried at 24 other places. Another learned potential climbed from 32 copies of the lowest tops. DFT tried 3 of the lowest paths, and a lower one may exist. Moves between sites and conformers are taken to be faster than the step. One calculator jumped between all these structures, which is the likely cause of any warning on its trajectory's energy.", "known_errors": ["Against 15 barriers of small molecules on Ru, Rh, Ir and NiAl, derived from measurements (three are those of functionals that match molecular beams, one of them RPBE), the mean absolute error was 0.41 eV (46% of the mean size) in rev-vdW-DF2, 0.50 (55%) in r²SCAN+rVV10, 0.35 (39%) in optB88-vdW and 0.16 (18%) in RPBE. On average rev-vdW-DF2 put the 7 from the gas 0.56 eV (77%) too low, the 5 splittings on the surface 0.29 eV (31%) too low and the 3 recombinations 0.28 eV (22%) too high. In rev-vdW-DF2, 29 differences between them of over 0.2 eV (0.87 on average) were 58% off, and 86% had the right sign. So rev-vdW-DF2 missed our pass mark (0.2 eV and 25%, with differences under 50% off and 85% right in sign). RPBE met it. Trends between faces are barely tested. No measured case had a halogen, a precursor or a large ligand, or was on Mo or a silicide.", "A random 162 steps were searched again on PET-MAD alone, about three times as hard and from another seed. In rev-vdW-DF2 its top was over 0.1 eV lower (about 14% of a typical barrier) in 24, and that much higher in 11. Only 10 of the lower ones were converged saddles that lead to the products, and those were at most 0.5 eV lower.", "As a test of the program alone, VASP made r²SCAN+rVV10 single points on the same structures for 1099 steps of smaller fragments without spin. Its barriers differed from our DFT code's by a mean 0.004 eV (0.6% of their mean size), and by at most 0.03."], "outcome": "The top is a saddle that was converged on DFT's forces, with a negative curvature along its mode. DFT relaxations from its two sides gave the structures before and after it. Those could stop at 0.05 eV/Å, so either may be a shelf and no true minimum.", "top_above_the_reactants_eV": {"rev-vdW-DF2": 0.53, "r²SCAN+rVV10": 0.65, "optB88-vdW": 0.53, "RPBE": 0.43, "range": "0.22 eV, 41% of their mean size (0.12 eV without RPBE)"}, "reaction_energy_eV": {"rev-vdW-DF2": 0.07, "r²SCAN+rVV10": 0.14, "optB88-vdW": 0.12, "RPBE": 0.01, "range": "0.13 eV, of values near zero (0.07 eV without RPBE)", "signs": "too near zero to tell"}, "rates": {"about": "By transition-state theory, at kT/h over the highest in free energy of the top and the two sides, with no tunnelling, diffusion or count of equivalent paths. Where two fragments meet, a constant is per site, and is to be multiplied by both coverages. The adsorbate's atoms vibrate harmonically on a rigid slab, with imaginary modes and those under 50 cm⁻¹ raised to that, which understates the entropy of what is loosely bound.", "°C": [200, 300, 400], "forward": {"rev-vdW-DF2_zero_point_change_to_the_top_eV": -0.09, "rev-vdW-DF2_prefactor_over_the_top_at_300_°C_per_s": "2.4e+12", "log10_rate_constant_per_s": {"rev-vdW-DF2": [7.6, 8.5, 9.1], "r²SCAN+rVV10": [6.4, 7.4, 8.2], "optB88-vdW": [7.7, 8.5, 9.1], "RPBE": [8.8, 9.4, 9.9], "range": [2.4, 2.0, 1.7], "range_without_RPBE": [1.3, 1.1, 0.9]}}, "backward": {"rev-vdW-DF2_zero_point_change_to_the_top_eV": 0.01, "rev-vdW-DF2_prefactor_over_the_top_at_300_°C_per_s": "6.4e+11", "log10_rate_constant_per_s": {"rev-vdW-DF2": [6.9, 7.7, 8.3], "r²SCAN+rVV10": [6.3, 7.3, 7.9], "optB88-vdW": [7.3, 8.1, 8.6], "RPBE": [7.3, 8.1, 8.6], "range": [1.0, 0.8, 0.7], "range_without_RPBE": [1.0, 0.8, 0.7]}}}, "in_rev-vdW-DF2": {"apart": {"NH3*": "N to 1 Pt", "F*": "F to 1 Pt", "HF*": "no bond to the slab", "NH2*": "N to 2 Pt"}, "along_the_path": {"before": {"eV_against_the_top_on_the_structures_mesh": -1.0, "parting_N1–H4_Å": 1.05, "forming_H4–F5_Å": 1.65, "bonded": "N to 1 Pt; F to 1 Pt"}, "top": {"eV_against_the_top_on_the_structures_mesh": 0.0, "parting_N1–H4_Å": 1.83, "forming_H4–F5_Å": 0.96, "bonded": "N to 1 Pt"}, "after": {"eV_against_the_top_on_the_structures_mesh": -0.62, "parting_N1–H4_Å": 3.15, "forming_H4–F5_Å": 0.96, "bonded": "N to 2 Pt"}}, "at_the_top": {"bonds_to_the_slab_Å": {"N1–Pt(s)": [2.04]}, "own_bonds_Å": {"N1–H2": 1.03, "N1–H3": 1.03, "H4–F5": 0.96}, "bader_charge_e": -0.27, "bader_charges_e": {"N1": -0.96, "H2": 0.38, "H3": 0.38, "H4": 0.67, "F5": -0.74}, "work_function_eV": {"clean": 5.95, "with_it": 5.92}, "d_band_centre_of_the_bonded_atoms_when_clean_eV": -2.18, "largest_move_of_a_slab_atom_Å": 0.12, "wavenumbers_cm-1": "151i 20 63 137 190 344 435 608 686 832 893 1451 3296 3313 3421", "structure_Å": "N1 0.00 0.00 1.91; H2 -0.80 0.33 2.46; H3 0.46 -0.77 2.41; H4 0.87 1.49 2.52; F5 1.16 2.27 3.00; Pt(s) -0.68 -0.68 0.11"}}, "notes_on_the_results": {"doubts": ["The minimum just before the top, with the reactants side by side, lies 0.47 eV below them apart, so the barrier from there is that much higher."]}, "run_times": ["a search for a fragment's poses with the learned potential PET-MAD (80 atoms): 92 s on 16 vCPUs (AMD EPYC).", "a search for a step's saddles with the learned potential PET-MAD (81 atoms): 2,446 s on 16 vCPUs (Intel Xeon).", "rev-vdW-DF2 search for a saddle and its ends in our DFT code, with the learned potential PET-MAD choosing the steps, 2 runs (81 atoms): 819 to 849 s each on 16 vCPUs (AMD EPYC).", "rev-vdW-DF2 relaxation of a slab in our DFT code (76 atoms): 85 s on 16 vCPUs (Intel Xeon).", "rev-vdW-DF2 single point on a slab in our DFT code, with a search for lower electronic states, 3 runs (76 to 81 atoms): 46 to 532 s each on 16 vCPUs (AMD EPYC, Intel Xeon).", "r²SCAN+rVV10 single point on a slab in our DFT code, with a search for lower electronic states, 2 runs (76 to 81 atoms): 208 to 250 s each on 16 vCPUs (AMD EPYC).", "optB88-vdW single point on a slab in our DFT code, with a search for lower electronic states, 2 runs (76 to 81 atoms): 71 to 115 s each on 16 vCPUs (AMD EPYC).", "RPBE single point on a slab in our DFT code, with a search for lower electronic states, 2 runs (76 to 81 atoms): 64 to 78 s each on 16 vCPUs (AMD EPYC).", "searches for saddles and their ends with a learned potential, and not DFT (81 atoms): 31 s on one shared H100.", "rev-vdW-DF2 force constants of an adsorbate by finite differences in our DFT code (81 atoms): 997 s on 16 vCPUs (AMD EPYC)."]}